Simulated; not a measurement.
{"formula": "BaAg2SbCl8", "space_group": "P-1", "property": "orbital make-up of the electronic states", "method": {"name": "r²SCAN+rVV10, with Löwdin's projections of the states", "program": "our DFT code", "known_error": "In our tests on 61 crystals, our DFT code and VASP agreed within 0.05 eV on a centre and 1 point on a share nine times in ten, but another choice of orbitals often changes a share by 10 to 60% of itself, and typically moves a centre by 0.1 eV, or by 0.3 for an early metal's d and 0.7 for a metal's p."}, "notes": ["Our DFT code projects the states on free atoms' orbitals, made orthogonal by Löwdin's method, and our own script averages over energy, so counts and shares are approximate.", "A shell's centre is the mean energy of the middle 80% of its filled states, over all its element's atoms, and its marks are the means around their 10% and 90% points. Its count includes its share of the bonds, so a formally empty shell has one too.", "Energies are from the Fermi level, and states are counted down to −12 eV, or −17 for Ba 5p, Sb 5s, Sb 5p and Cl 3p. A shell may have gaps between its marks, so its centre is a mean and needn't be a level. Weight in a distant band can pull a mark far out, and the centre too.", "Densities of states are of both spins, and are converged to about 5%, except beside narrow peaks and in dips. Those at the Fermi level are averaged over about 0.1 eV, so beside a steep edge they take in its tail.", "The rest of the states lies in shells that aren't named, such as most elements' outer s, or in no orbital, as between the atoms. Most metals' empty p shells aren't projected on, so their neighbours' counts and shares take in part of that weight.", "The empty d shell of Ba is projected on for the shares, and not for the counts.", "The d shell of Ba is wide enough to take in part of the neighbours' states, so its weight at the Fermi level can be too high.", "These states are calculated without spin–orbit coupling, which would split Ba 5p and Sb 5p."], "caution": "The crystal's structure or ground state is in some doubt; see the notes after the results.", "values": {"filled_shells": {"Ag 4d": {"electrons_per_atom": 9.8, "centre_eV": -2.47, "lower_mark_eV": -3.9, "upper_mark_eV": -1.0}, "Ba 5p": {"electrons_per_atom": 6.0, "centre_eV": -12.07, "lower_mark_eV": -12.5, "upper_mark_eV": -11.9}, "Sb 5s": {"electrons_per_atom": 1.8, "centre_eV": -8.38, "lower_mark_eV": -14.5, "upper_mark_eV": -0.6}, "Sb 5p": {"electrons_per_atom": 2.0, "centre_eV": null, "lower_mark_eV": null, "upper_mark_eV": -3.1}, "Cl 3p": {"electrons_per_atom": 5.5, "centre_eV": -2.83, "lower_mark_eV": -4.7, "upper_mark_eV": -1.2}}, "states_at_the_fermi_level_per_eV_per_atom": 0.28, "mean_states_per_eV_per_atom_in_ranges_from_the_fermi_level": {"−1.5 to 0 eV": 0.59, "−0.3 to 0 eV": 0.29, "0 to 0.3 eV": 0.25, "0 to 1.5 eV": 0.055}, "shares_at_the_fermi_level_percent": {"Cl 3p": 59, "Ag 4d": 21, "Sb 5s": 15, "Ba 5d": 1, "Sb 5p": 1, "the rest": 3}, "states_at_the_fermi_level_per_eV_per_atom_of_its_element": {"Ag 4d": 0.35, "Ba 5d": 0.034, "Sb 5s": 0.52, "Sb 5p": 0.02, "Cl 3p": 0.25}}, "structure": {"cell": {"a": 6.156, "b": 6.378, "c": 8.63, "alpha": 80.95, "beta": 86.3, "gamma": 88.63}, "sites": [["Ag", "2i", 0.4772, 0.4777, 0.2418], ["Ba", "1a", 0, 0, 0], ["Sb", "1b", 0, 0, 0.5], ["Cl", "2i", 0.1429, 0.7359, 0.7328], ["Cl", "2i", 0.1896, 0.7734, 0.3093], ["Cl", "2i", 0.3292, 0.242, 0.4895], ["Cl", "2i", 0.398, 0.2611, 0.9949]], "relaxed_in": "r²SCAN+rVV10", "starting_structure": "a calculated one from the Alexandria database"}, "ground_state": {"method": "r²SCAN+rVV10", "program": "our DFT code", "energy_above_hull_meV_per_atom": 100, "magnetic_order": "none"}, "repeats": [{"of": "the analysis of the shells", "report": ["Where the record gives no value, any figure that this repeat has for it isn't a value either.", "Our own script projected VASP's r²SCAN+rVV10 states of our DFT code's structure on free atoms' orbitals, made orthogonal by Löwdin's method, so counts and shares are approximate.", "Filled states per atom, of the shells that this analysis covers, with their centre, and in brackets their mean energies around the 10% and the 90% mark: Ag 4d, 9.8 electrons at −2.47 eV (−3.94 to −0.99); Ba 5p, 6.0 electrons at −12.06 eV (−12.45 to −11.89); Sb 5s, 1.8 electrons at −8.33 eV (−14.43 to −0.57); Sb 5p, 2.0 electrons at −6.67 eV (−15.48 to −3.13); Cl 3p, 5.5 electrons at −2.83 eV (−4.74 to −1.17).", "Energies are from the Fermi level, and states are counted down to −12 eV, or −17 for Ba 5p, Sb 5s, Sb 5p and Cl 3p. A shell may have gaps between its marks, and a little weight in a distant band can pull either one far out."]}, {"of": "the analysis of the Fermi level", "report": ["Where the record gives no value, any figure that this repeat has for it isn't a value either.", "Our own script projected VASP's r²SCAN+rVV10 states of our DFT code's structure on free atoms' orbitals, made orthogonal by Löwdin's method, so counts and shares are approximate.", "States at the Fermi level, per eV and per atom of each element: Ag 4d 0.357, Ba 5d 0.033, Sb 5s 0.531, Sb 5p 0.020 and Cl 3p 0.249. So the states there are 21% Ag 4d, 1% Ba 5d, 16% Sb 5s, 1% Sb 5p, 59% Cl 3p and 3% in other orbitals.", "All the states, of both spins, per eV and atom: 0.282 at the Fermi level. Below it they average 0.279 over 0.3 eV and 0.594 over 1.5 eV, and above it 0.249 and 0.056.", "Within 1.5 eV of the Fermi level, and averaged over about 0.1 eV, that density is highest (1.13) at the lower end of that range. It is lowest (0.000) at the upper end of that range."]}], "notes_on_the_results": {"notes": ["Part of Sb 5p lies far down, among the s bands, which pull its lower mark down to −15.5 eV, and can pull its centre too, which comes out at −6.69 eV, so neither is given as a value.", "Within 1.5 eV of the Fermi level the density of states, per eV and atom and averaged over about 0.1 eV, is highest (1.13) at the lower end of that range. Within 1.5 eV of the Fermi level it is lowest (0.000) at the upper end of that range.", "The remaining notes are on the crystal's structure and ground state.", "The ground state's Fermi level lies about 0.4 eV below a gap of about 2.6 eV, with 1 hole between them for every 12 atoms.", "In our runs, under 1% of the halogen-rich crystals that began from a measured structure were metals without moments. So the real crystal may distort, split its valences or take moments, and have a gap, though HSE06 seldom opened one in such a metal's own structure."]}, "run_times": {"this_property": ["Our DFT code, r²SCAN+rVV10 single point with density of states, 2 runs (12 atoms, 144 k-points, 968-point k-mesh for the density of states): 43 s to 3.7 min each on 16 vCPUs.", "Of these, the runs added for the analysis of the shells (methods run: r²SCAN+rVV10) used 11 vCPU-minutes.", "Of these, the runs added for the analysis of the Fermi level (methods run: r²SCAN+rVV10) used 59 vCPU-minutes.", "A calculation may also rest on runs that weren't added for it."]}}